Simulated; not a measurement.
{"fragment": "F", "formula": "F", "face": "Mo(111)", "about": "Part of a network of reactions for the thermal atomic layer deposition of Mo on itself. The slab was cut from the crystal at rev-vdW-DF2's lattice (a = 3.149 Å), and is 9.7 Å thick, with its lowest 50% of atoms held. In rev-vdW-DF2 its surface energy is 8% above that of the lowest face that was tried, (110). In rev-vdW-DF2's tests of this slab with Cl, CO and an adatom, a finer k-mesh than the energies' moved an energy of adsorption by up to 0.03 eV (1.5%), a wider cell (where the site was the same) by 0.010 eV (0.6%), and more held layers by 0.06 eV (3.7%), where the percentages are of those energies' mean size.", "method": "Plane-wave PAW DFT. rev-vdW-DF2 made the structures and vibrations, from starts that learned potentials proposed, and r²SCAN+rVV10, optB88-vdW and RPBE are single points on those structures. optB88-vdW is close kin to rev-vdW-DF2, so their agreement shows little, and RPBE has no dispersion, so it binds large fragments too weakly. A star marks what is adsorbed. Each fragment is alone in its cell on a clean face, where a film that grows is crowded and rough. Energies are electronic, with no zero-point energy unless they say so. The slab is Mo84, with its lowest 42 atoms held, in a cell of 1.20 nm² by 25 Å, with a dipole correction. Its k-mesh is 2×2 shifted for structures and 3×3 shifted for energies, which are extrapolated from a Gaussian smearing of 0.2 eV. Each energy had a search for lower electronic states. rev-vdW-DF2's also tested for a magnet, and the other methods have spin only where it found one. Free molecules and solids were relaxed in rev-vdW-DF2 too, in cells and meshes of their own, and each method has one cutoff for them and the slab. Atoms count as bonded within 1.22 times the sum of their covalent radii plus 0.1 Å, and hollows of different stacking aren't told apart. Wavenumbers are with the slab held still, so by the reduced mass the stretch of a bond to one of its atoms is too low, by up to about half where that atom is much the lighter.", "search": "The learned potential PET-MAD relaxed 32 starts, which were made by docking it at random sites. Another learned potential relaxed 48 more starts. DFT relaxed 2 of the proposed structures.", "known_errors": ["Against 9 binding energies of H, O and small molecules on Ru, Rh and Ir, derived from measurements, the mean absolute error was 0.33 eV (29% of the mean size) in rev-vdW-DF2, 0.49 (43%) in r²SCAN+rVV10, 0.33 (29%) in optB88-vdW and 0.29 (25%) in RPBE. In rev-vdW-DF2, all of them were too strong. RPBE's error is mostly that of NH₃ and two alkanes, which it binds too weakly or not at all. In rev-vdW-DF2, 7 differences between them of over 0.2 eV (0.61 on average) were 25% off, and 100% had the right sign. So rev-vdW-DF2 missed our pass mark (0.2 eV and 25%, with differences under 50% off and 85% right in sign). Trends between faces are barely tested. No measured case had a halogen, a precursor or a large ligand, or was on Mo or a compound.", "A random 75 early fragments were searched again, about three times as hard and from another seed. In rev-vdW-DF2 that found a state over 0.1 eV lower (3% of a mean formation energy) in 6 of them, by at most 0.8 eV. The larger ones among them had had about 50 to 65 starts on PET-MAD, where later ones have 112."], "adsorption_energy_eV": {"reaction": "F(g) → F*", "unpaired_electrons_in_the_gas": 1, "rev-vdW-DF2": -5.37, "r²SCAN+rVV10": -5.23, "optB88-vdW": -5.37, "RPBE": -5.02, "range": "0.35 eV, 7% of their mean size (0.14 eV without RPBE)", "signs": "agree"}, "formation_energy_eV": {"reaction": "HF(g) → F* + 0.5 H2(g)", "rev-vdW-DF2": -1.48, "r²SCAN+rVV10": -1.55, "optB88-vdW": -1.57, "RPBE": -1.34, "range": "0.23 eV, 15% of their mean size (0.09 eV without RPBE)", "signs": "agree"}, "desorption": {"about": "Whole, by detailed balance with an ideal gas, assuming that every collision sticks with no barrier, on 15 sites a nm². It may react sooner. The adsorbate's atoms vibrate harmonically on a rigid slab, with imaginary modes and those under 50 cm⁻¹ raised to that, which understates the entropy of what is loosely bound.", "°C": [200, 300, 400], "rev-vdW-DF2_zero_point_change_on_adsorbing_eV": 0.04, "free_energy_of_adsorption_at_10_Pa_eV": {"rev-vdW-DF2": [-4.39, -4.19, -3.99], "r²SCAN+rVV10": [-4.25, -4.05, -3.85], "optB88-vdW": [-4.39, -4.19, -3.99], "RPBE": [-4.04, -3.84, -3.64]}, "log10_rate_constant_per_s": {"rev-vdW-DF2": [-42.5, -32.6, -25.7], "r²SCAN+rVV10": [-41.0, -31.4, -24.6], "optB88-vdW": [-42.5, -32.6, -25.7], "RPBE": [-38.8, -29.6, -23.1], "range": [3.7, 3.0, 2.6], "range_without_RPBE": [1.5, 1.2, 1.1]}}, "in_rev-vdW-DF2": {"bonded": "F to 1 Mo", "bonds_to_the_slab_Å": {"F1–Mo(s)": [1.89]}, "bader_charge_e": -0.65, "work_function_eV": {"clean": 4.27, "with_it": 4.62}, "d_band_centre_of_the_bonded_atoms_when_clean_eV": -0.09, "largest_move_of_a_slab_atom_Å": 0.18, "wavenumbers_cm-1": "84 85 548", "poses_and_their_eV_above_it_on_the_structures_mesh": [["F to 1 Mo", 0.0], ["F to 2 Mo", 0.03]], "structure_Å": "F1 0.00 0.00 2.07; Mo(s) 0.00 -0.01 0.18"}, "run_times": ["a search for a fragment's poses with the learned potential PET-MAD (85 atoms): 65 s on 16 vCPUs (Intel Xeon).", "relaxations with a learned potential, and not DFT (85 atoms): 2 s on one shared H100.", "rev-vdW-DF2 relaxation of a slab, 3 runs (84 to 85 atoms): 71 to 88 s each on 16 vCPUs (AMD EPYC, Intel Xeon).", "rev-vdW-DF2 single point on a slab, with a search for lower electronic states, 4 runs (84 to 85 atoms): 55 to 929 s each on 16 vCPUs (AMD EPYC, Intel Xeon).", "r²SCAN+rVV10 single point on a slab, with a search for lower electronic states, 2 runs (84 to 85 atoms): 183 to 403 s each on 16 vCPUs (AMD EPYC).", "optB88-vdW single point on a slab, with a search for lower electronic states, 2 runs (84 to 85 atoms): 81 to 176 s each on 16 vCPUs (Intel Xeon).", "RPBE single point on a slab, with a search for lower electronic states, 2 runs (84 to 85 atoms): 168 to 386 s each on 16 vCPUs (Intel Xeon).", "rev-vdW-DF2 force constants of an adsorbate by finite differences in the DFT code (85 atoms): 102 s on 16 vCPUs (AMD EPYC)."]}